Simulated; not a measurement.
{"material": "Fm-3m ZrN(100) on Fm-3m Au(100)", "family": "joints between two conductors", "design": {"substrate": "Au", "film": "ZrN", "fit": 1}, "method": "One abrupt interface between two stoichiometric slabs in vacuum, at 0 K, with the film strained to the substrate. Indices are on the axes of each space group's standard setting. Each crystal was relaxed beforehand in r²SCAN+rVV10 in VASP. The learned potential PET-MAD ranked its faces and endings, and with D3 chose the arrangement, and but for magnetic metals and some other magnets set the film's thinning and inner displacements and each slab's far face, which DFT holds as they are. r²SCAN+rVV10 in our DFT code (PAW, 480 eV, dipole correction) relaxed up to 6 Å on each side of the interface, and the same atoms of each slab alone, for up to three pairs of endings. The values are those of the pair with the highest work of separation less the cost of its two cuts, which is the potential's less what the bare slabs gain in DFT.", "check_against_measurements": {"summary": "The works were compared with published values for 30 pairs. The 6 pairs of solid elements, whose values rest on estimated surface energies, were 0.27 J/m² off (root mean square), but the 24 of a metal on a carbide, nitride or boride, mostly measured as liquid drops and then raised by 28% (the median by which the solid metals' calculated surface energies exceed their liquids' measured surface tensions), were 1.3 J/m² too high on average, and their differences hardly beat predicting none (1.15 against 1.26 J/m²). The work functions of 41 faces, nearly all of elements, were 0.31 eV off, and 0.11 eV too low on average. Works between other compounds, and the distance, are unchecked. About a fifth of the library was added after this comparison: most of its magnets, ordered alloys and semimetals, every crystal of over 24 atoms, and those with Pr, Nd or a noble gas.", "properties": {"work of separation": {"bar": "missed, with an error in a change of 1.18 J/m², against a bar of 0.45 and 1.44 for predicting no change", "least_change_taken_as_resolved": "1.45 J/m²"}, "contact potential": {"bar": "missed, with an error in a change of 0.41 eV, against a bar of 0.30 and 0.82 for predicting no change", "least_change_taken_as_resolved": "0.45 eV"}}}, "warnings": ["Nothing tests how far the two crystals would react in time, or whether this interface could be grown. Other faces, endings or oxygen contents can give very different values."], "substrate": {"formula": "Au", "space_group": "Fm-3m", "lattice_lengths_A": [4.112, 4.112, 4.112], "face": "(100)", "cells_in_the_ending": 1, "outer_planes_before_relaxing": "Au, Au at 2.1 Å", "bare_work_function_eV": 5.19}, "film": {"formula": "ZrN", "space_group": "Fm-3m", "lattice_lengths_A": [4.58, 4.58, 4.58], "face": "(100)", "cells_in_the_ending": 1, "outer_planes_before_relaxing": "ZrN, ZrN at 2.3 Å", "on_the_relaxed_bare_face": "each element's outermost atom lies at a depth of 0.0 Å for N and 0.2 Å for Zr", "note": "The lattice lengths are the unstrained crystal's, and the bare levels the strained film's.", "bare_work_function_eV": 2.18}, "fit": "4 cells of ZrN(100) on 5 of Au(100), with [01-1] along [01-3], in 42.3 Å² and 78 atoms; the film is strained by +0.4% and +0.4% in the plane and +0.1% along its normal", "values": {"work_of_separation_J_per_m2": 2.23, "shortest_distance_across_A": 2.79, "contact_potential_eV": -3.01}, "standard_errors": {}, "definitions": {"work_of_separation_J_per_m2": "The energy to part the interface into two relaxed slabs, with the film still strained.", "shortest_distance_across_A": "The shortest distance between an atom of the substrate and one of the film.", "contact_potential_eV": "The film's work function less the substrate's, on the bare faces that join."}, "search": ["the learned potential PET-MAD, with D3's dispersion, relaxed 32 placings, and has a work of separation of 2.16 J/m² for this one", "ZrN ends, before relaxing and in one cell of its face, in ZrN, ZrN at 2.3 Å"], "other_endings": [], "bonding": "shortest distance across 2.79 Å (Zr–Au, the film's atom first); contacts within 1.17 times their covalent radii and 0.7 Å of both atoms' shortest: Zr–Au 21.3 per nm² at 2.79–3.26 Å", "structure": {"cell_A": [[2.907, 5.815, 0.0], [-5.815, 2.907, 0.0], [0.0, 0.0, 38.4]], "symbols": "Au Au Au Au Au Au Au Au Au Au Au Au Au Au Au Au Au Au Au Au Au Au Au Au Au Au Au Au Au Au Zr N Zr N Zr N Zr N Zr N Zr N Zr N Zr N Zr N Zr N Zr N Zr N Zr N Zr N Zr N Zr N Zr N Zr N Zr N Zr N Zr N Zr N Zr N Zr N", "substrate_atoms": 30, "positions_from_the_learned_potential_A": [[-1.45, 4.35, 6.92], [-2.91, 2.9, 8.96], [-1.45, 4.36, 11.02], [-2.91, 2.92, 13.09], [-1.47, 4.37, 15.15], [-2.9, 2.95, 17.27], [-1.45, 7.26, 6.92], [-2.91, 5.81, 8.96], [-1.45, 7.27, 11.02], [-2.9, 5.82, 13.08], [-1.46, 7.29, 15.14], [-2.96, 5.86, 17.29], [-4.36, 4.35, 6.92], [-2.91, 8.71, 8.96], [-4.35, 4.36, 11.02], [-5.81, 2.92, 13.09], [-4.36, 4.37, 15.16], [-5.78, 2.91, 17.27], [1.46, 4.35, 6.92], [0.0, 2.9, 8.96], [1.46, 4.36, 11.02], [0.0, 2.91, 13.09], [1.46, 4.35, 15.14], [-0.04, 2.88, 17.27], [-1.45, 1.45, 6.92], [0.0, 5.81, 8.96], [-1.45, 1.46, 11.02], [0.0, 5.82, 13.09], [-1.45, 1.47, 15.13], [0.0, 5.82, 17.14], [-2.28, 5.22, 31.28], [-3.0, 7.4, 31.48], [-4.46, 4.5, 29.1], [-2.28, 5.22, 29.13], [-2.28, 5.22, 26.83], [-1.55, 3.04, 26.83], [-4.46, 4.5, 24.53], [-2.28, 5.22, 24.53], [-2.3, 5.22, 22.25], [-4.46, 4.49, 22.13], [-4.46, 4.48, 19.69], [-2.26, 5.21, 20.05], [-3.73, 2.32, 31.28], [-4.46, 4.5, 31.48], [-3.01, 7.4, 29.1], [-3.73, 2.31, 29.13], [-3.73, 2.32, 26.83], [-0.1, 5.95, 26.83], [-3.01, 7.4, 24.53], [-3.73, 2.32, 24.53], [-3.74, 2.33, 22.25], [-3.01, 7.4, 22.16], [-3.02, 7.4, 19.87], [-3.74, 2.3, 20.06], [0.63, 3.77, 31.28], [-0.1, 5.95, 31.48], [-1.55, 3.04, 29.1], [0.63, 3.77, 29.13], [0.63, 3.77, 26.83], [-4.46, 4.5, 26.83], [-1.55, 3.04, 24.53], [0.63, 3.77, 24.53], [0.63, 3.75, 22.25], [-1.55, 3.04, 22.16], [-1.54, 3.05, 19.87], [0.64, 3.79, 20.06], [-0.82, 0.86, 31.28], [-1.55, 3.04, 31.48], [-0.1, 5.95, 29.1], [-0.82, 0.86, 29.13], [-0.82, 0.86, 26.83], [-3.01, 7.4, 26.83], [-0.1, 5.95, 24.53], [-0.82, 0.86, 24.53], [-0.81, 0.87, 22.25], [-0.1, 5.95, 22.17], [-0.1, 5.97, 19.92], [-0.85, 0.87, 20.06]], "relaxed_positions_A": [[-1.45, 4.35, 6.92], [-2.91, 2.9, 8.96], [-1.45, 4.36, 11.02], [-2.91, 2.91, 13.08], [-1.47, 4.37, 15.13], [-2.9, 2.97, 17.25], [-1.45, 7.26, 6.92], [-2.91, 5.81, 8.96], [-1.45, 7.27, 11.02], [-2.9, 5.82, 13.08], [-1.47, 7.29, 15.13], [-2.97, 5.86, 17.27], [-4.36, 4.35, 6.92], [-2.91, 8.71, 8.96], [-4.35, 4.36, 11.02], [-5.82, 2.92, 13.08], [-4.37, 4.38, 15.13], [-5.79, 2.92, 17.25], [1.46, 4.35, 6.92], [0.0, 2.9, 8.96], [1.46, 4.36, 11.02], [0.01, 2.92, 13.08], [1.45, 4.37, 15.13], [-0.04, 2.89, 17.26], [-1.45, 1.45, 6.92], [0.0, 5.81, 8.96], [-1.45, 1.46, 11.02], [0.0, 5.82, 13.09], [-1.45, 1.48, 15.12], [-0.01, 5.84, 17.11], [-2.27, 5.21, 31.25], [-3.0, 7.39, 31.45], [-4.46, 4.49, 29.07], [-2.27, 5.21, 29.1], [-2.27, 5.21, 26.79], [-1.55, 3.03, 26.79], [-4.45, 4.49, 24.5], [-2.27, 5.21, 24.5], [-2.29, 5.21, 22.22], [-4.45, 4.49, 22.08], [-4.45, 4.47, 19.7], [-2.25, 5.2, 20.03], [-3.73, 2.31, 31.25], [-4.45, 4.49, 31.45], [-3.0, 7.39, 29.07], [-3.73, 2.3, 29.1], [-3.73, 2.31, 26.79], [-0.09, 5.94, 26.79], [-3.0, 7.39, 24.5], [-3.73, 2.31, 24.5], [-3.73, 2.32, 22.22], [-3.0, 7.39, 22.12], [-3.01, 7.39, 19.86], [-3.74, 2.28, 20.03], [0.63, 3.76, 31.25], [-0.09, 5.94, 31.45], [-1.55, 3.03, 29.07], [0.63, 3.76, 29.1], [0.63, 3.76, 26.79], [-4.45, 4.49, 26.79], [-1.55, 3.03, 24.5], [0.63, 3.76, 24.5], [0.63, 3.74, 22.22], [-1.55, 3.03, 22.12], [-1.53, 3.04, 19.86], [0.65, 3.78, 20.03], [-0.82, 0.85, 31.25], [-1.54, 3.03, 31.45], [-0.09, 5.94, 29.07], [-0.82, 0.85, 29.1], [-0.82, 0.85, 26.79], [-3.0, 7.39, 26.79], [-0.09, 5.94, 24.5], [-0.82, 0.85, 24.5], [-0.8, 0.85, 22.22], [-0.09, 5.94, 22.14], [-0.09, 5.95, 19.9], [-0.84, 0.87, 20.04]], "largest_force_eV_per_A": 0.059}, "run_times": ["structure search with the learned potential PET-MAD and D3 (78 atoms): 65 s on 16 vCPUs (Intel Xeon).", "r²SCAN+rVV10 relaxation of a slab in our DFT code, 3 runs (30 to 78 atoms): 51 to 170 s each on 16 vCPUs (AMD EPYC).", "r²SCAN+rVV10 single point of a slab in our DFT code, 3 runs (30 to 78 atoms): 89 to 214 s each on 16 vCPUs (AMD EPYC)."]}